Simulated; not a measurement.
{"step": "O–H → H on another O, sought towards the channel's middle, in a cell of charge +1", "site": "one of the stack's own O atoms", "place": "6.4 Å into the amorphous InGaZnO₄ from interface 1, amorphous InGaZnO₄ under amorphous HfO₂", "stack": "amorphous HfO₂ on amorphous InGaZnO₄", "series": ["a proton's hop in amorphous InGaZnO₄, towards the channel's middle, in a stack of amorphous HfO₂ on amorphous InGaZnO₄, by its depth at interface 1, amorphous InGaZnO₄ under amorphous HfO₂"], "model": "The clean cell has 260 atoms and is 11.0 × 11.0 Å in the plane. It repeats 14 Å of amorphous InGaZnO₄ and 12 Å of amorphous HfO₂, with no vacuum. The periodic stack has 14 Å of amorphous InGaZnO₄ and 12 Å of amorphous HfO₂, with two abrupt interfaces and no hydrogen. Both glasses were melted and quenched together, with walls to keep their cations from mixing, on the learned potential NEP89, and then annealed on the learned potential PET-MAD, while a restraint kept the layers from polarising along the normal. This one was chosen from 8 that r²SCAN relaxed, by their energies, gaps, built-in fields and odd coordinations. r²SCAN aged it by keeping whichever of 280 local disturbances lowered it, and relaxed its atoms and its period at a fixed area. It is one model of many possible local structures.", "method": "Plane-wave PAW DFT in our DFT code, with waves that fade out about a cutoff of 510 eV and end at 561, the one k-point (¼, ¼, ¼) and 0.01 eV of Gaussian smearing. A model of springs sketched routes for this step, with its possible partners and the sides from which they meet. A learned potential followed those, and proposed 2 routes. The meta-GGA r²SCAN took a single point at each one's top, and relaxed the ends of the lowest 1, with all atoms free in a fixed lattice. It ran a climbing-image nudged elastic band of five inner images on 1 of them. The screened hybrid HSE06 then relaxed that route's ends and band again. The values in the double range-separated hybrid HISS are single points on HSE06's structures. A charge's periodic images are removed by this study's own solution of Komsa and Pasquarello's model for layered dielectrics. A band edge is the bulk's in the same functional, lined up by the potential in its layer. Every functional's start, top and end were solved with a search for lower electronic states. This is one step at one site of one model, and another mechanism can be lower. The energies have no vibrations, tunnelling or temperature.", "known_errors": "Against 10 measured activation energies of H₂'s reaction with dangling bonds and of the H's loss, with zero-point terms, HSE06 was 0.35 eV off on average (16% of their size). That missed our marks, but beat predicting no change between like cases. The others' mean misses were: HISS 0.36 eV (17%), r²SCAN 0.39 eV (18%). At the Si and Ge of a channel, its barriers counted from H₂ in the gas were on average 0.33 eV too low (21%), and its energies to free an H atom 0.48 eV too high (18%). Some of the measured barriers count from H₂ dissolved in the oxide, which could move that first error by 0.1 eV (6%) either way. Those are all in Si, SiGe, SiC or SiO₂, and no other material's, passivant's or step's energy was checked. In 162 cases drawn at random, a wider search from another seed found a top over 0.1 eV lower in r²SCAN for 11, by up to 1.05 eV (65% of its barrier). In 124 cases, VASP's r²SCAN barrier on the same structures differed by 0.01 eV on average (0.9%).", "notes": ["In r²SCAN the start lies under 0.03 eV below the top, and so is hardly a minimum."], "conventions": "The reaction energy is the end's less the start's. Each is this route's own local minimum, with the reactants or the products side by side, and their lowest form can lie well under it. Atoms keep their numbers in the clean stack, but for added ones and the site's own H, which follow those, and z runs across the layers. Each near atom is given in one periodic image, so a bond may cross the cell's edge. An IAO charge is an atom's charge in our DFT code's intrinsic atomic orbitals. This thin cell's gap is wider than the bulk's, so it can hold a carrier on atoms that it would leave in a thick layer.", "bonds_in_HSE06": {"broken": ["O66–H261"], "formed": ["O116–H261"]}, "barrier_eV": {"HSE06": 0.03, "HISS": 0.05, "r²SCAN": 0.02}, "reverse_barrier_eV": {"HSE06": 0.35, "HISS": 0.42, "r²SCAN": 0.35}, "reaction_energy_eV": {"HSE06": -0.32, "HISS": -0.36, "r²SCAN": -0.32}, "agreement_of_the_functionals": {"spread_of_the_barrier": "0.03 eV, where HSE06's barrier is 0.03 eV", "all_give_the_reaction_energy_one_sign": true}, "paths": {"HSE06": {"distance_along_it_angstrom": [0.0, 0.47, 0.73, 1.01, 1.27, 1.47, 1.74], "uncorrected_energy_eV": [0.0, 0.03, -0.09, -0.22, -0.29, -0.31, -0.32], "lengths_angstrom": {"O66–H261": [1.01, 1.12, 1.37, 1.53, 1.62, 1.68, 1.75], "O116–H261": [1.5, 1.29, 1.06, 1.0, 0.98, 0.98, 0.97]}}, "r²SCAN": {"distance_along_it_angstrom": [0.0, 0.44, 0.7, 0.99, 1.27, 1.55, 1.84], "uncorrected_energy_eV": [0.0, 0.02, -0.08, -0.21, -0.28, -0.31, -0.32], "lengths_angstrom": {"O66–H261": [1.02, 1.13, 1.37, 1.53, 1.62, 1.7, 1.82], "O116–H261": [1.51, 1.3, 1.07, 1.01, 0.99, 0.98, 0.97]}}}, "hydrogen's_vibrations_in_r²SCAN": {"moving_atoms_with_all_others_held": ["H261"], "harmonic_modes_per_cm": {"start": [1098, 1366, 2491], "top": [639, 1314, 1598], "end": [662, 1012, 3505]}, "note": "The top's unstable mode needs atoms that are held here, so it isn't among these, and the top's zero-point term keeps a mode too many.", "zero_point_energy_to_add_eV": {"barrier": {"H": -0.087, "D": -0.062}, "reverse_barrier": {"H": -0.101, "D": -0.071}, "reaction_energy": {"H": 0.014, "D": 0.01}}}, "rates": {"about": "Estimates as (kT/h) exp(−barrier/kT), with any zero-point term above, and with no entropy or tunnelling. They are for atoms that already lie as at that end, so the supply of a reactant isn't in them. A barrier under 0.15 eV has none, nor has a path with no top between its ends, or an end that is held or that lies over a dip. The isotope ratio is from the harmonic partition functions of the modes above. An error of 0.1 eV is a factor of 18 at 125 °C, and of 6 at 400 °C.", "reverse at 125 °C": {"log10_per_second": {"HSE06": 9.8, "HISS": 8.9, "r²SCAN": 9.8}, "spread_in_decades": 0.9, "rate_over_that_with_D_for_every_moving_H": 2.4}, "reverse at 400 °C": {"log10_per_second": {"HSE06": 11.3, "HISS": 10.8, "r²SCAN": 11.3}, "spread_in_decades": 0.5, "rate_over_that_with_D_for_every_moving_H": 1.6}}, "electrons_in_HSE06": {"gap of amorphous InGaZnO₄, eV": 2.62, "start": {"iao_charges": {"H261": 0.34, "O66": -0.84, "O116": -0.92}}, "top": {"iao_charges": {"H261": 0.34, "O66": -0.87, "O116": -0.91}}, "end": {"iao_charges": {"H261": 0.34, "O66": -0.93, "O116": -0.82}}}, "ends_in_HSE06": {"start": [{"atom": "H261", "bonds_angstrom": {"O66": 1.011}}, {"atom": "O66", "bonds_angstrom": {"H261": 1.011, "Zn48": 1.95, "Ga4": 1.954}, "bond_angles_degrees": [94.1, 115.5, 124.6]}, {"atom": "O116", "bonds_angstrom": {"Zn56": 2.156, "In30": 2.159, "In37": 2.245}, "bond_angles_degrees": [96.9, 108.6, 129.4]}], "end": [{"atom": "H261", "bonds_angstrom": {"O116": 0.969}}, {"atom": "O66", "bonds_angstrom": {"Ga4": 1.911, "Zn48": 1.955, "In25": 2.23}, "bond_angles_degrees": [112.0, 116.2, 123.4]}, {"atom": "O116", "bonds_angstrom": {"H261": 0.969, "Zn56": 2.089, "In37": 2.233, "In30": 2.247}, "bond_angles_degrees": [78.7, 95.4, 102.7, 109.9, 118.5, 137.6]}]}, "near_atoms_in_HSE06_angstrom": {"start": {"H261": [0.09, 0.23, 0.12], "O66": [0.51, 1.12, 0.33], "O116": [-0.48, -1.05, -0.42], "In25": [1.72, -0.46, -1.2], "In30": [-1.35, -0.8, 1.54], "Ga4": [-1.08, 2.15, -0.16], "O115": [-2.34, 1.09, 0.74], "Zn48": [1.42, 1.24, 2.05], "In37": [-1.35, -0.58, -2.44], "O220": [-1.43, 1.7, -1.9], "O65": [2.57, -1.28, 0.58], "O240": [0.65, -0.37, -2.98], "O83": [-0.03, -2.54, 1.75], "Zn56": [-0.15, -3.18, -0.3], "O118": [1.47, -2.59, -1.67], "O132": [1.45, -0.54, 3.09], "O185": [-3.19, -1.51, 0.97], "O235": [-0.52, 3.81, 0.34], "Ga14": [-3.83, -0.07, 0.01], "O124": [-3.35, -0.43, -1.78], "O93": [-1.23, -2.66, -3.1], "O101": [2.71, 3.51, 0.46]}, "top, those over 0.1 Å from the start": {"H261": [0.0, 0.0, 0.0], "O66": [0.52, 0.96, 0.27], "Ga4": [-1.01, 2.07, -0.16]}, "end, those over 0.1 Å from the start": {"H261": [-0.21, -0.7, -0.34], "O66": [0.51, 0.75, 0.33], "O116": [-0.92, -1.34, -0.5], "In25": [1.84, -0.25, -1.15], "In30": [-1.34, -0.74, 1.62], "Ga4": [-0.9, 1.95, -0.16], "Zn48": [1.44, 1.16, 2.0], "In37": [-1.41, -0.6, -2.55], "O240": [0.65, -0.38, -2.87], "Zn56": [-0.19, -3.28, -0.3], "O118": [1.46, -2.53, -1.58], "O185": [-3.19, -1.46, 1.08], "O235": [-0.47, 3.66, 0.35], "O93": [-1.33, -2.67, -3.14]}}, "run_times": ["r²SCAN relaxation in our DFT code (260 atoms): 120 s on 16 vCPUs (AMD EPYC).", "r²SCAN single point with a search for lower states in our DFT code, 4 runs (260 to 261 atoms): 162 to 246 s each on 32 vCPUs (AMD EPYC).", "sketches of the reaction's routes from a model of springs: 3 s on 2 vCPUs (AMD EPYC).", "searches for saddles and their ends with a learned potential, and not DFT (261 atoms): 17 s on one shared H100.", "r²SCAN single point in our DFT code, 2 runs (261 atoms): 64 to 65 s each on 16 vCPUs (AMD EPYC).", "r²SCAN relaxation of a reaction's end in our DFT code, 2 runs (261 atoms): 160 to 187 s each on 16 vCPUs (AMD EPYC).", "r²SCAN elastic band in our DFT code (261 atoms): 433 s on 32 vCPUs (AMD EPYC).", "HSE06 relaxation in our DFT code (260 atoms): 395 s on 32 vCPUs (AMD EPYC).", "HSE06 single point with a search for lower states in our DFT code, 2 runs (260 to 261 atoms): 62 to 70 s each on one H100.", "HSE06 relaxation of a reaction's end in our DFT code (261 atoms): 23 s on one H100.", "HSE06 relaxation of a reaction's end in our DFT code (261 atoms): 24 s on one H200.", "HSE06 elastic band in our DFT code (261 atoms): 113 s on one H200.", "HSE06 single point with a search for lower states in our DFT code, 2 runs (261 atoms): 61 to 63 s each on one H200.", "HISS single point with a search for lower states in our DFT code, 4 runs (260 to 261 atoms): 79 to 98 s each on one H200.", "r²SCAN displacements of hydrogen in our DFT code, 3 runs (261 atoms): 222 to 301 s each on 16 vCPUs (AMD EPYC)."]}